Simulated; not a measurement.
{"formula": "KAgCr2O7", "space_group": "Pnma", "property": "relaxed structure and formation energy", "method": {"name": "r²SCAN", "program": "dft", "known_error": "On oxides and halides in our tests, it missed measured formation enthalpies by 0.07 eV per atom and volumes by 1% on average. Its competing phases and elements may have used any of our builds. Put on one zero, their energies agreed within 0.13 meV per atom in nine of ten, but about one magnetic run in fifty ended in another state."}, "notes": ["The hull is built from a list of measured and predicted phases of these elements, in the same method. Most of those were relaxed by a learned potential and then loosely by DFT, which in a few left the potential's cell as it was.", "In our tests the cohesive energies of 22 transition metals missed by 0.4 eV per atom on average, and a compound carries its elements' errors in proportion.", "A label such as Cr1 counts that element's sites, in the structure's order.", "The formation energy is relative to bcc K, fcc Ag, antiferromagnetic bcc Cr and O₂ molecules.", "Our list of phases has no other structure of this formula, so none was compared.", "The gap in r²SCAN is typically 20 to 30% too narrow, by our tests."], "caution": "Some of these results are doubtful; see the notes after them.", "structure": {"cell": {"a": 15.179, "b": 5.82, "c": 7.446}, "sites": [["K", "4c", 0.2106, 0.25, 0.1455], ["Ag", "4c", 0.4512, 0.25, 0.3437], ["Cr", "4c", 0.1462, 0.25, 0.6766], ["Cr", "4c", 0.4425, 0.25, 0.8064], ["O", "4c", 0.0418, 0.25, 0.5725], ["O", "4c", 0.223, 0.25, 0.5305], ["O", "4c", 0.3615, 0.25, 0.9424], ["O", "8d", 0.057, 0.5208, 0.1794], ["O", "8d", 0.1513, 0.0223, 0.8033]], "relaxed_in": "r²SCAN", "before_relaxation": {"source": "a measured one from the Crystallography Open Database", "space_group": "Pnma", "cell": {"a": 15.175, "b": 6.014, "c": 7.414}, "sites": [["K", "4c", 0.2092, 0.25, 0.1435], ["Ag", "4c", 0.4507, 0.25, 0.3453], ["Cr", "4c", 0.147, 0.25, 0.6735], ["Cr", "4c", 0.4414, 0.25, 0.8075], ["O", "4c", 0.0408, 0.25, 0.5694], ["O", "4c", 0.2222, 0.25, 0.5238], ["O", "4c", 0.3615, 0.25, 0.9505], ["O", "8d", 0.0606, 0.5282, 0.1818], ["O", "8d", 0.1546, 0.0304, 0.8]]}}, "values": {"formation_energy_eV_per_atom": -1.715, "energy_above_hull_meV_per_atom": 0, "cohesive_energy_eV_per_atom": 4.5, "band_gap_eV": 1.58, "gap_is_direct": false, "least_direct_gap_eV": 1.64, "density_g_per_cm3": 3.67, "volume_Å3_per_atom": 14.95, "magnetic_order": "none", "dimensions_of_bonding": 3, "is_polar": false, "nearest_neighbours_Å": {"Cr–O": 1.59, "Ag–O": 2.24, "K–O": 2.74}, "neighbours": {"K": "10 O at 2.74 to 3.20 Å [2 more O at 3.81 Å]", "Ag": "6 O (2 at 2.24, 2 at 2.26 and 2 at 2.84 Å) [distorted AgO₆ trigonal prism; 1 more O at 3.28 Å]", "Cr1 and Cr2": "4 O at 1.59 to 1.76 Å [CrO₄ tetrahedron, uneven bonds]", "O1": "2 Cr at 1.76 Å (123° apart)", "O2": "1 Cr at 1.59 Å and 3 K (1 at 2.87 and 2 at 3.20 Å)", "O3": "1 Cr at 1.59 Å and 1 K at 2.74 Å", "O4": "1 Cr at 1.63 Å, 2 Ag at 2.26 and 2.84 Å and 1 K at 2.83 Å", "O5": "1 Cr at 1.63 Å, 1 Ag at 2.24 Å (Cr–O–Ag 128°) and 2 K at 2.88 and 3.01 Å"}, "shortest_distances_of_other_pairs_Å": {"Cr–Cr": 3.09, "Ag–Cr": 3.45, "K–Cr": 3.63, "K–Ag": 3.94}, "lowest_mixture_of_other_formulas": [{"formula": "Ag2Cr2O7", "space_group": "P-1", "share_of_atoms": 0.5, "formation_energy_eV_per_atom": -1.38, "structure_is_from": "the Materials Project"}, {"formula": "K2Cr2O7", "space_group": "C2/c", "share_of_atoms": 0.5, "formation_energy_eV_per_atom": -2.031, "structure_is_from": "the Materials Project"}], "energy_above_that_mixture_meV_per_atom": -10}, "measured": ["Measured at an unlisted temperature: a = 15.175 Å, b = 6.014 Å and c = 7.414 Å (Mnasser et al., Journal of Solid State Chemistry, 1985; COD 1509273). The relaxed volume is 2.8% smaller. In the measured cell, the relaxed fractional coordinates put every atom within 0.08 Å of its measured place.", "Measured: volume 15.38 Å³/atom (diffraction)."], "notes_on_the_results": {"notes": ["DFT reaches this structure both by itself and after a learned potential has taken the relaxation's first steps. No distortion of lower symmetry was looked for, except any that an order of spins or orbitals brings, so the crystal may be unstable against one.", "In a separate calculation of its elastic constants at 0 K, a strain lowered the structure's energy, so it came out mechanically unstable. These values are for it undistorted.", "Through its 6 O, Ag shares edges with 2 Ag and 1 Cr, and corners with 4 Cr. Through its 4 O, Cr1 shares corners with 2 Ag and 1 Cr (Cr–O–Cr 123°). Through its 4 O, Cr2 shares an edge with 1 Ag, and corners with 2 Ag and 1 Cr (Cr–O–Cr 123°). That count leaves out K.", "The relaxed crystal is itself among the listed phases, one from the Materials Project, and the Materials Project or the COD lists a sample in its space group.", "No moments survive from a start with parallel spins.", "The band gap is indirect, from the zone-boundary point k = (0, 0.5, 0) to Γ. The least direct gap lies at the zone-boundary point k = (0, 0.5, 0). Here k is in the reciprocal axes of the conventional cell."]}, "run_times": {"relaxation_and_ground_state": ["The learned potential PET-OMat, first guess at the structure, which DFT may not use (44 atoms): 15 s on 4 vCPUs (AMD EPYC).", "r²SCAN single point, 3 runs (44 atoms): from 19 s to 25 s (both of those: 18 k-points, spin-polarised) on 16 vCPUs (AMD EPYC), summing to 63 s.", "r²SCAN relaxation, 2 runs (44 atoms): 13 s (8 k-points, 6 steps) and 30 s (18 k-points, 9 steps) on 16 vCPUs.", "r²SCAN single point with band energies, 3 runs (44 atoms, 18 k-points): from 13 s (bands at 10 k-points) to 29 s (bands at 37 k-points) on 16 vCPUs (AMD EPYC), summing to 58 s.", "Together these used 45 vCPU-minutes."]}}